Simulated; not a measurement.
{"formula": "Tl2Au2P2Se6", "space_group": "C2/m", "property": "surface energy and band edges", "of": {"face": "(1 0 0)", "termination": "Se, with Tl at 0.22 Å beneath it as cut"}, "method": {"name": "r²SCAN+rVV10 on a slab, with HSE06 for the band edges that are marked so", "program": "dft", "known_error": "In our tests on ten faces, ionisation energies were on average 0.4 eV off in HSE06 and 0.8 in r²SCAN, and up to 1.1 and 1.7 too low (MgO), and seven faces' affinities 0.3 and 0.4 eV off on average, and up to 0.9 and 1.2; the surface energy is untested."}, "notes": ["The cut breaks 10.0 Tl–Se (3.19 to 3.71 Å) bonds per nm², besides 6.7 Au–Se (3.32 Å) and 6.7 Tl–Au (3.38 Å) contacts, for the two new faces together.", "The slab is bare and stoichiometric. A learned potential (PET-OMat) chose its cut and starting positions, from which r²SCAN+rVV10 relaxed it, with its middle held. A reconstruction may have been missed.", "The remaining notes are on the crystal's structure and ground state.", "Without spin–orbit coupling, a narrow gap in r²SCAN+rVV10 of a compound of Sb, Te, Hg or Tl can be too wide as well as too narrow."], "caution": "Some of these results are doubtful; see the notes after them.", "structure": {"cell": {"a": 12.248, "b": 7.163, "c": 8.363, "beta": 121.6}, "sites": [["Tl", "4i", 0.2186, 0, 0.7731], ["Au", "4g", 0, 0.2673, 0], ["P", "4i", 0.4664, 0, 0.3463], ["Se", "4i", 0.2598, 0, 0.1826], ["Se", "8j", 0.0604, 0.2435, 0.3262]], "relaxed_in": "r²SCAN+rVV10", "starting_structure": "a measured one from the Crystallography Open Database", "slab": {"atoms": 36, "thickness_A": 15.6, "surface_cell": {"a": 7.16, "b": 8.36, "gamma": 90.0}}}, "values": {"surface_energy_J_per_m2": 0.3, "ionisation_energy_eV": 5.17, "electron_affinity_eV": 4.06, "ionisation_energy_hse06_eV": 5.47, "electron_affinity_hse06_eV": 3.86, "gap_at_face_eV": 1.12, "tensile_surface_stress_averaged_over_directions_N_per_m": 0.3, "outer_atoms_move_out_from_slab_middle_A": {"Se": -0.04}}, "ground_state": {"method": "r²SCAN+rVV10", "program": "dft", "energy_above_hull_meV_per_atom": 0, "magnetic_order": "none"}, "notes_on_the_results": {"notes": ["The surface stress isn't converged with thickness: a thinner slab gives 0.6 N/m.", "The values leave out spin–orbit coupling, which takes the crystal's gap from 1.12 to 1.07 eV, and can move both band edges.", "Another cut of this face gives 0.36 J/m²."]}, "run_times": {"this_property": ["The learned potential PET-OMat, first guess at the structure, which DFT may not use (12 atoms): 8 s on 4 vCPUs (Intel Xeon).", "The learned potential PET-OMat, screening and relaxations of candidate slabs, 3 runs (at most 128 atoms): from 86 s (1 face) to 4.8 min (14 faces) on 16 vCPUs (AMD EPYC), summing to 7.9 min.", "r²SCAN+rVV10 relaxation in a fixed cell, 8 runs (cell with vacuum): from 21 s (24 atoms, 6 k-points, 7 steps) to 46 s (60 atoms, 4 k-points, 7 steps) on 16 vCPUs (AMD EPYC), summing to 4.1 min.", "r²SCAN+rVV10 single point, 10 runs: from 9 s (24 atoms, 9 k-points, cell with vacuum) to 40 s (36 atoms, 16 k-points, cell with vacuum) on 16 vCPUs, summing to 3.1 min.", "r²SCAN+rVV10 single point, 6 runs: from 13 s (12 atoms, 42 k-points) to 39 s (24 atoms, 6 k-points, cell with vacuum) on 4 vCPUs (AMD EPYC), summing to 2.2 min.", "r²SCAN+rVV10 single point with band energies, 4 runs (cell with vacuum): from 30 s (36 atoms, 9 k-points, bands at 16 k-points) to 82 s (60 atoms, 6 k-points, bands at 17 k-points) on 16 vCPUs (AMD EPYC), summing to 3.5 min.", "r²SCAN+rVV10 single point with band energies, 2 runs (12 atoms, bands at 1 k-point): 9 s (3×3×3 k-mesh) and 14 s (60 k-points) on 4 vCPUs (AMD EPYC).", "HSE06 single point with band energies (12 atoms, 60 k-points, bands at 5 k-points): 34 s on 16 vCPUs (AMD EPYC).", "HSE06 single point, 4 runs (cell with vacuum): from 27 s (24 atoms, 4 k-points) to 90 s (36 atoms, 4 k-points) on 16 vCPUs (AMD EPYC), summing to 3.9 min.", "Together these used 6.3 vCPU-hours.", "These runs were for 4 cuts of its faces together."]}}